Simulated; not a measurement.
{"title": "Diffusion of Ni through Hf, as an interstitial", "series": ["Guests in Hf, between the sites", "Ni in elemental metals, between the sites"], "method": "Plane-wave PAW DFT in our DFT code, in a neutral periodic cell of the ideal crystal, of fixed size, at 0 K, with no zero-point energy or spin–orbit coupling. The learned potential PET-MAD-S 1.6 proposed starting structures, and gives none of the values. r²SCAN relaxed them with quicker settings: a 2×2×2 k-mesh, a smearing of 0.2 eV, coarser grids, larger cores for a host's late metals, and plane waves that fade out around 390 eV. r²SCAN's energies are single points at those structures, on a 5×5×5 mesh (interpolated from a coarser one) with that cutoff at 510 eV and a search for lower electronic and magnetic states, and are extrapolated from a smearing of 0.1 eV to none. PBEsol, RPBE and optB86b-vdW gave single points on the coarse mesh, with spin only where r²SCAN has moments and with those structures stretched to each one's own lattice, and take r²SCAN's correction for the mesh.", "search": "The potential found 3 forms and tried 30 paths between them. r²SCAN then made 13 relaxations, screened the saddles that could matter by single points, and made 10 climbing-image elastic bands, from bent starts. No saddle's vibrations were calculated. The search lets the guest push out a host atom that stays near, but adds no other defect to the ideal crystal. This is diffusion through the perfect lattice, while in a real film grain boundaries are often much faster.", "definitions": "The migration barrier is the highest saddle of the lowest path found on which the guest can travel without end, over the defect's lowest form. The highest saddle over the guest's own element is the solution energy plus the barrier. The guest comes from face-centred cubic Ni, whose atoms' moments, in μB, are 0.7 in r²SCAN, 0.6 in PBEsol, 0.7 in RPBE and 0.6 in optB86b-vdW. A relaxation volume is by how much the defect would swell the crystal at a fixed shape (which the bulk modulus also assumes), and directions are on the conventional cell's three axes.", "known_errors": "Against measurements, the main method's activation energies, by the lower of both routes, were 24% off on average (0.28 eV, and at worst 56% too low, for Ni in Zr) for 5 fast diffusers in Ti and Zr. Differences between guests in one host were off by 0.26 eV, which is 26% of their mean size, and 6 of the 6 over 0.3 eV had the right sign. That misses our mark for the values. The barrier wasn't checked apart from the other terms. In tests, a final mesh 1.6 times as dense moved 9 barriers by 0.01 eV on average (0.4% of their size, and 0.03 eV at most), and 21 vacancies' formation energies by 0.03 eV on average (1.4% of their size, and 0.13 eV at most). Cells of twice the size moved 14 barriers by 0.09 eV on average (3.0% of their size, and 0.39 eV at most), and 12 vacancies' formation energies by 0.07 eV on average (2.3% of their size, and 0.29 eV at most). VASP in our DFT code's place moved 7 barriers by 0.01 eV on average (0.3% of their size, and 0.02 eV at most), and 4 vacancies' formation energies by 0.01 eV on average (0.3% of their size, and 0.02 eV at most). The search can miss a lower path or form. Of 53 routes that a test searched again, twice as hard and with other potentials, 4 ended with a saddle or a resting form over 0.1 eV lower, and 2 with one that much higher, by up to 23% of the barrier. ", "doubts": ["Some of these results are doubtful; see the notes after them."], "host": {"name": "Hf", "structure": "hexagonal close-packed", "space_group": "P6_3/mmc (194)", "r²SCAN lattice constants, Å": [3.199, 3.199, 5.047], "r²SCAN bulk modulus, GPa": 110, "supercell": "96 sites, at least 12.79 Å from their images"}, "values": {"migration barrier, eV": {"r²SCAN": 0.27, "PBEsol": 0.36, "RPBE": 0.36, "optB86b-vdW": 0.38}, "solution energy, eV": {"r²SCAN": 1.25, "PBEsol": 1.2, "RPBE": 1.18, "optB86b-vdW": 1.18}, "highest saddle over the guest's own element, eV": {"r²SCAN": 1.52, "PBEsol": 1.57, "RPBE": 1.53, "optB86b-vdW": 1.57}, "highest saddle over the guest on a host's site, eV": {"r²SCAN": 0.82, "PBEsol": 1.07, "RPBE": 1.08, "optB86b-vdW": 1.12}, "directions": "That barrier is for travel along [0 0 1] or any equivalent.", "migration barrier in all three dimensions (an upper bound), eV": {"r²SCAN": 0.4, "PBEsol": 0.4, "RPBE": 0.43, "optB86b-vdW": 0.4}, "agreement": "r²SCAN, PBEsol, RPBE and optB86b-vdW put the migration barrier from 0.27 to 0.38 eV, a spread of 41% of r²SCAN's value."}, "rates": {"about": "Each is log₁₀ of a rate in s⁻¹, as ν exp(−E/kT) with that functional's energy. ν is 1.8 THz, the frequency in a sine-shaped well of the limiting hop's r²SCAN height, length and mass. That leaves out the entropy and the number of equivalent hops, which can add two or more decades, and an error of 0.1 eV is 0.75 decades at 400 °C. Where the barrier is under a few kT, this law doesn't hold.", "one interstitial's passages over the highest saddle": {"100 °C": {"r²SCAN": 8.6, "PBEsol": 7.3, "RPBE": 7.4, "optB86b-vdW": 7.1}, "400 °C": {"r²SCAN": 10.2, "PBEsol": 9.5, "RPBE": 9.6, "optB86b-vdW": 9.4}, "800 °C": {"r²SCAN": 11.0, "PBEsol": 10.5, "RPBE": 10.6, "optB86b-vdW": 10.5}}}, "the lowest form, in r²SCAN": {"form": "The guest lies off the sites, 1.8 Å from the nearest.", "guest's nearest atoms' distances, Å": {"Hf": [2.35, 2.39, 2.39, 2.55, 2.55, 2.74]}, "guest's moment, μB": 0.0, "relaxation volume, Å³": 15.8, "atoms around the guest (x y z from it, Å)": "Hf -1.45 0.83 1.66; Hf -1.18 -1.39 -1.53; Hf 0.62 1.72 -1.53; Hf 2.10 0.61 1.29; Hf 0.52 -2.13 1.29; Hf 2.07 -1.20 -1.34; Hf -2.57 1.48 -1.14; Hf 0.42 3.34 1.19"}, "the highest saddle, in r²SCAN": {"on a hop in which": "the guest moves 2.58 Å", "guest's nearest atoms' distances, Å": {"Hf": [2.22, 2.24, 2.37, 2.88]}, "guest's moment, μB": 0.0, "relaxation volume, Å³": 15.8, "atoms around the guest (x y z from it, Å)": "Hf -2.07 0.81 0.02; Hf 2.10 0.77 0.02; Hf 0.05 -2.37 0.02; Hf 0.02 1.58 -2.41; Hf 0.02 1.58 2.44; Hf -1.59 -1.16 -2.44; Hf -1.59 -1.16 2.46; Hf 1.63 -1.16 -2.44; Hf 1.63 -1.16 2.47; Hf 0.02 3.45 0.01"}, "path": {"about": "Energies here are r²SCAN's with the quicker settings, over form A, which is the lowest with the final ones. These hops can be repeated without end, and each round advances the guest by 2.52 Å along [0 0 1] on average.", "forms": {"A": {"energy, eV": 0.0, "form": "The guest lies off the sites, 1.8 Å from the nearest."}}, "hops": [{"from": "A", "to": "A", "in which": "the guest moves 2.58 Å", "top, eV": 0.25}]}, "notes_on_the_results": {"doubts": ["The search stopped with hops still untried that might give a lower path."]}, "run_times": ["r²SCAN relaxation of the perfect supercell, in our DFT code (96 atoms): 105 s on 16 vCPUs (AMD EPYC).", "r²SCAN single points at the full cutoff, on the fine mesh with a search for lower electronic states, and on the coarse mesh, in our DFT code (96 atoms): 1,486 s on 32 vCPUs (AMD EPYC).", "single points in PBEsol, RPBE, optB86b-vdW, in our DFT code (96 atoms): 652 s on 8 vCPUs (AMD EPYC).", "relaxations of a reference crystal or molecule in each functional, in our DFT code, 4 runs (1 to 2 atoms): 7 to 22 s each on 8 vCPUs (AMD EPYC).", "a search for forms and paths with the learned potential PET-MAD-S 1.6, which only proposes structures (97 atoms): 476 s on 8 vCPUs (Intel Xeon).", "a stretch of the search for the lowest path, which is many r²SCAN relaxations and elastic bands, in our DFT code, 9 runs (97 atoms): 2,090 to 4,556 s each on 16 vCPUs (AMD EPYC, Intel Xeon).", "r²SCAN single points at the full cutoff, on the fine mesh with a search for lower electronic states, and on the coarse mesh, in our DFT code, 3 runs (97 atoms): 65 to 77 s each on one H100.", "single points in PBEsol, RPBE, optB86b-vdW, in our DFT code (97 atoms): 44 s on one H100."]}